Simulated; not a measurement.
{"formula": "Rb2WS4", "space_group": "Pnma", "property": "surface energy and band edges", "of": {"face": "(1 0 1)", "termination": "2 S, with Rb at 0.30 Å beneath it as cut"}, "method": {"name": "r²SCAN+rVV10 on a slab, with HSE06 for the band edges that are marked so", "program": "dft", "known_error": "In our tests on ten faces, ionisation energies were on average 0.4 eV off in HSE06 and 0.8 in r²SCAN, and up to 1.1 and 1.7 too low (MgO), and seven faces' affinities 0.3 and 0.4 eV off on average, and up to 0.9 and 1.2; the surface energy is untested."}, "notes": ["The band edges are the crystal's own, and leave out the face's states in the gap.", "The cut parts a slightly buckled plane of atoms, and a face that ends in the whole plane can have very different values.", "The cut breaks 18.2 Rb–S (3.31 to 3.96 Å) bonds per nm², for the two new faces together.", "The slab is bare and stoichiometric. A learned potential (PET-OMat) chose its cut and starting positions, from which r²SCAN+rVV10 relaxed it, with its middle held. A reconstruction may have been missed.", "The values leave out spin–orbit coupling.", "The remaining notes are on the crystal's structure and ground state.", "The gap in r²SCAN+rVV10 is typically 20 to 30% too narrow, by our tests."], "values": {"surface_energy_J_per_m2": 0.28, "ionisation_energy_eV": 5.65, "electron_affinity_eV": 3.47, "ionisation_energy_hse06_eV": 5.98, "electron_affinity_hse06_eV": 3.22, "gap_at_face_eV": 1.76, "filled_surface_states_above_valence_top_eV": 0.42, "tensile_surface_stress_averaged_over_directions_N_per_m": 0.0, "outer_atoms_move_out_from_slab_middle_A": {"S": -0.05}}, "structure": {"cell": {"a": 9.624, "b": 6.993, "c": 12.384}, "sites": [["Rb", "4c", 0.0412, 0.25, 0.1664], ["Rb", "4c", 0.3404, 0.25, 0.8908], ["W", "4c", 0.2517, 0.25, 0.5727], ["S", "4c", 0.213, 0.25, 0.3984], ["S", "4c", 0.4764, 0.25, 0.6075], ["S", "8d", 0.1549, 0.503, 0.6438]], "relaxed_in": "r²SCAN+rVV10", "starting_structure": "a measured one from the Crystallography Open Database", "slab": {"atoms": 84, "thickness_A": 22.8, "surface_cell": {"a": 6.99, "b": 15.68, "gamma": 90.0}}}, "ground_state": {"method": "r²SCAN+rVV10", "program": "dft", "energy_above_hull_meV_per_atom": 0, "magnetic_order": "none"}, "notes_on_the_results": {"notes": ["Another cut of this face gives 0.3 J/m²."]}, "run_times": {"this_property": ["The learned potential PET-OMat, first guess at the structure, which DFT may not use (28 atoms): 10 s on 4 vCPUs (AMD EPYC).", "The learned potential PET-OMat, screening and relaxations of candidate slabs, 3 runs (at most 128 atoms): from 2.5 min (1 face) to 13 min (13 faces) on 16 vCPUs (AMD EPYC), summing to 18 min.", "r²SCAN+rVV10 relaxation in a fixed cell (28 atoms, 6 k-points, cell with vacuum, 5 steps): 57 s on 4 vCPUs (Intel Xeon 6975P-C).", "r²SCAN+rVV10 relaxation in a fixed cell, 9 runs (6 k-points, cell with vacuum): from 32 s (56 atoms, 6 steps) to 85 s (84 atoms, 5 steps) on 16 vCPUs (AMD EPYC), summing to 8.2 min.", "r²SCAN+rVV10 single point, 4 runs (28 atoms): from 21 s (18 k-points) to 26 s (4 k-points, cell with vacuum) on 4 vCPUs (AMD EPYC), summing to 92 s.", "r²SCAN+rVV10 single point, 14 runs: from 8 s (56 atoms, 2 k-points, cell with vacuum) to 50 s (84 atoms, 6 k-points, cell with vacuum) on 16 vCPUs (AMD EPYC), summing to 6.3 min.", "r²SCAN+rVV10 single point with band energies, 5 runs (bands at 14 k-points, cell with vacuum): from 57 s (56 atoms, 9 k-points) to 2.1 min (84 atoms, 6 k-points) on 16 vCPUs (AMD EPYC), summing to 7.4 min.", "r²SCAN+rVV10 single point with band energies, 2 runs (28 atoms, bands at 1 k-point): 19 s (12 k-points) and 24 s (18 k-points) on 4 vCPUs (AMD EPYC).", "HSE06 single point with band energies (28 atoms, 12 k-points, bands at 1 k-point): 19 s on 32 vCPUs (AMD EPYC).", "HSE06 single point, 5 runs (cell with vacuum): from 33 s (28 atoms, 4 k-points) to 81 s (56 atoms, 2 k-points) on 16 vCPUs (AMD EPYC), summing to 5.5 min.", "Together these used 13 vCPU-hours.", "These runs were for 5 cuts of its faces together."]}}